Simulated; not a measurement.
{"formula": "C16H22CuN4O10", "space_group": "P-1", "property": "orbital make-up of the electronic states", "method": {"name": "r²SCAN+rVV10, with Löwdin's projections of the states", "program": "our DFT code", "known_error": "In our tests on 61 crystals, our DFT code and VASP agreed within 0.05 eV on a centre and 1 point on a share nine times in ten, but another choice of orbitals often changes a share by 10 to 60% of itself, and typically moves a centre by 0.1 eV, or by 0.3 for an early metal's d and 0.7 for a metal's p."}, "notes": ["Our DFT code projects the states on free atoms' orbitals, made orthogonal by Löwdin's method, and our own script averages over energy, so counts and shares are approximate.", "A shell's centre is the mean energy of the middle 80% of its filled states, over all its element's atoms, and its marks are the means around their 10% and 90% points. Its count includes its share of the bonds, so a formally empty shell has one too.", "Energies are from the valence-band top, and states are counted down to −12 eV. A shell may have gaps between its marks, so its centre is a mean and needn't be a level. Weight in a distant band can pull a mark far out, and the centre too.", "The shares of the highest filled and the lowest empty state are means over any states that are degenerate with them. Those within 0.3 eV can differ, since a flatter band nearby can outweigh that state.", "The rest of the states lies in shells that aren't named, such as most elements' outer s, or in no orbital, as between the atoms. Most metals' empty p shells aren't projected on, so their neighbours' counts and shares take in part of that weight.", "The remaining notes are on the crystal's structure and ground state.", "r²SCAN binds monovalent Cu in oxides too weakly against divalent Cu and the metal, by about 0.1 eV for each Cu atom in our test against measurement. So it makes Cu₂O unstable against CuO and Cu, though the real one is stable.", "Without a U, the gap in r²SCAN+rVV10 of a compound with moments on an open d shell can be several times too narrow.", "r²SCAN+rVV10 can choose the wrong magnetic order, or give one to a crystal that really has none."], "caution": "Some of these results are doubtful; see the notes after them.", "structure": {"cell": {"a": 6.793, "b": 7.878, "c": 9.432, "alpha": 96.72, "beta": 108.7, "gamma": 104.4}, "sites": [["N", "2i", 0.2378, 0.1586, 0.6778], ["N", "2i", 0.277, 0.9276, 0.5264], ["H", "2i", 0.0791, 0.6003, 0.9154], ["H", "2i", 0.2051, 0.3566, 0.8216], ["H", "2i", 0.2054, 0.5663, 0.6379], ["H", "2i", 0.2252, 0.0772, 0.7558], ["H", "2i", 0.2362, 0.4557, 0.3881], ["H", "2i", 0.2717, 0.151, 0.3316], ["H", "2i", 0.3107, 0.8701, 0.6191], ["H", "2i", 0.2783, 0.8674, 0.4256], ["H", "2i", 0.3042, 0.4435, 0.1643], ["H", "2i", 0.36, 0.6318, 0.0047], ["H", "2i", 0.4058, 0.2892, 0.1374], ["Cu", "1a", 0, 0, 0], ["C", "2i", 0.214, 0.7585, 0.1395], ["C", "2i", 0.2201, 0.3239, 0.7116], ["C", "2i", 0.2191, 0.4341, 0.6099], ["C", "2i", 0.236, 0.7003, 0.9872], ["C", "2i", 0.2368, 0.3702, 0.4705], ["C", "2i", 0.2574, 0.2025, 0.4379], ["C", "2i", 0.259, 0.0927, 0.5459], ["C", "2i", 0.2765, 0.8388, 0.8939], ["O", "2i", 0.1419, 0.8902, 0.1602], ["O", "2i", 0.1796, 0.9591, 0.8864], ["O", "2i", 0.2645, 0.6705, 0.2399], ["O", "2i", 0.2758, 0.3278, 0.0994], ["O", "2i", 0.3968, 0.8287, 0.8194]], "relaxed_in": "r²SCAN+rVV10", "starting_structure": "a measured one from the Crystallography Open Database"}, "values": {"filled_shells": {"N 2p": {"electrons_per_atom": 3.9, "centre_eV": -6.25, "lower_mark_eV": -10.8, "upper_mark_eV": -1.2}, "H 1s": {"electrons_per_atom": 0.6, "centre_eV": -6.67, "lower_mark_eV": -10.2, "upper_mark_eV": -3.9}, "Cu 3d": {"electrons_per_atom": 9.2, "centre_eV": -1.8, "lower_mark_eV": -4.3, "upper_mark_eV": -0.5}, "C 2p": {"electrons_per_atom": 2.5, "centre_eV": -5.64, "lower_mark_eV": -9.8, "upper_mark_eV": -1.9}, "O 2p": {"electrons_per_atom": 4.8, "centre_eV": -3.77, "lower_mark_eV": -7.9, "upper_mark_eV": -1.2}}, "shares_within_0.3_eV_of_the_valence_band_top_percent": {"O 2p": 34, "Cu 3d": 30, "C 2p": 20, "N 2p": 13, "the rest": 3}, "shares_within_0.3_eV_of_the_conduction_band_bottom_percent": {"Cu 3d": 64, "O 2p": 29, "C 2p": 1, "the rest": 5}, "shares_of_the_highest_filled_state_percent": {"O 2p": 63, "Cu 3d": 32, "C 2p": 1, "the rest": 3}, "shares_of_the_lowest_empty_state_percent": {"Cu 3d": 64, "O 2p": 28, "C 2p": 1, "the rest": 5}, "other_spins_edge_below_the_valence_band_top_eV": 0.23, "other_spins_edge_above_the_conduction_band_bottom_eV": 0.92, "top_and_bottom_have_opposite_spins": true}, "ground_state": {"method": "r²SCAN+rVV10", "program": "our DFT code", "energy_above_hull_meV_per_atom": 146, "magnetic_order": "ferromagnetic", "kind_of_order_is_decided_in_this_method": false}, "notes_on_the_results": {"notes": ["What a shell has below the lowest energy that is counted, as in the 2s bands of N, O and F, is left out, so its count can be short. That limit may run through a band here, so the marks and centres of N 2p and H 1s may depend on it.", "The remaining notes are on the crystal's structure and ground state.", "The magnetic order is undecided, since the lowest states are too close to rank with confidence."]}, "run_times": {"this_property": ["Our DFT code, r²SCAN+rVV10 single point with density of states (53 atoms, 48 k-points, 504-point k-mesh for the density of states, spin-polarised): 13 min on 16 vCPUs (Intel Xeon)."]}}